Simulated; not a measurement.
{"formula": "Cu2HgGeTe2Se2", "space_group": "C2", "property": "point defect", "of": {"defect": "Sb on Ge's site"}, "method": {"name": "r²SCAN+rVV10 supercell at one k-point, searched from several starting structures in PBEsol, corrected for its size, and set against HSE06's band edges", "program": "VASP 6.6.1, with our DFT code for the band edges and the permittivity, and pydefect 0.10.1 for the correction", "known_error": "Twenty donors' levels were 0.15 eV from measured ones on average, but the seven deeper than 0.1 eV were 0.4 off and the worst 1.4; formation energies were 0.5 eV off for Schottky and Frenkel pairs, nearly all in halides, and a like calculation of neutral oxygen vacancies was 0.8 eV off; those tests had no host whose gap r²SCAN closes."}, "notes": ["Charges from +1 to −1 were calculated, in a supercell of 48 atoms whose images lie 11.1 Å apart. There, at one mean-value k-point, away from Γ, VASP relaxed eleven defect structures with PBEsol, and then, with r²SCAN+rVV10, the best at each charge that the defect held. A relaxation stops, often at its first step in the second functional, once it is predicted to gain under 4 meV more in the first or 8 meV in the second, and that gain is counted. One that runs out of steps may have up to 50 meV left. The size correction (after Kumagai and Oba) uses a static permittivity of 16.2 to 19.0 by axis, from our DFT code's perturbation theory with r²SCAN. That functional gives this crystal next to no gap, so the permittivity is a rough one, from a coarse k-mesh that avoids the points of high symmetry.", "The remaining notes are on the crystal's structure and ground state.", "r²SCAN+rVV10 puts Cu's and Ag's filled d levels too high, so such a compound's gap is typically 0.6 to 1.1 eV too narrow, and can close."], "caution": "Some of these results are doubtful; see the notes after them.", "values": {"host_band_gap_eV": 0.42, "stable_charges": [1, 0], "transition_levels": [{"charges": "+1/0", "above_valence_band_eV": 0.42, "below_conduction_band_eV": 0.0, "kind": "shallow donor"}], "formation_energy_with_fermi_level_at_valence_band_top_eV": {"+1": 0.64, "0": 1.05}, "formation_energy_with_fermi_level_in_mid_gap_eV": 0.85, "growth_for_these_energies": {"favours_the_defect": "most", "chemical_potentials_from_elements_at_0_K_eV": {"Sb": -0.12, "Ge": 0.0}, "in_equilibrium_with": ["the phases into which the crystal would decompose, in its place", "elemental Ge", "solid GeTe from Alexandria", "solid GeSbTe₃ (structure by analogy)"]}}, "structure": {"cell": {"a": 12.838, "b": 5.965, "c": 5.95, "beta": 116.75}, "sites": [["Cu", "4c", 0.2498, 0, 0.2773], ["Hg", "2a", 0, 0.5035, 0], ["Ge", "2b", 0, 0.0315, 0.5], ["Te", "4c", 0.1416, 0.7773, 0.8699], ["Se", "4c", 0.134, 0.2424, 0.3976]], "relaxed_in": "r²SCAN+rVV10", "starting_structure": "a calculated one from the Open Quantum Materials Database"}, "ground_state": {"method": "r²SCAN+rVV10", "program": "our DFT code", "energy_above_hull_meV_per_atom": 20, "magnetic_order": "none"}, "notes_on_the_results": {"notes": ["Aligned by the mean electrostatic potential, HSE06's valence-band top lies 0.41 eV below r²SCAN+rVV10's, and its conduction-band bottom 0.01 eV above r²SCAN+rVV10's, whose gap is 0.01 eV with the supercell's settings. Since its bands meet or nearly do, r²SCAN+rVV10's edges needn't be the same states as HSE06's, so whatever rests on them is rough. Spin–orbit coupling is left out, and may narrow that gap by up to a few tenths of an eV. Unless it is said below, a deep level stays put while those edges move, so its depth changes by that edge's shift.", "The level (+1/0) is shallow: no deeper state of its electron was found by a search that began in PBEsol, and a hydrogen-like model with a calculated band mass of 0.095 free-electron masses binds it by under 0.01 eV.", "At a charge of +1, it has 2 Se at 2.62 Å and 2 Te at 2.81 Å, where Ge had 2 Se at 2.42 Å and 2 Te at 2.62 Å.", "These energies put the crystal 20 meV per atom above its competing phases of other formulas, which is within the functional's error, so it is taken as level with them, which narrows the chemical potentials' range or fixes them.", "With the Fermi level at the valence-band top, the formation energy is 1.73 eV at a charge of −1. By these runs that charge is never stable, and in a larger cell the defect may not keep it.", "With so narrow a gap in r²SCAN the bands are far from parabolic, so the band mass is rough, and so is a shallow level's depth. Only the nearest neighbours are listed, so longer bonds may be left out."]}, "run_times": {"this_property": ["Our DFT code, r²SCAN single point (8 atoms, 48 k-points): 11 s on 4 vCPUs (AMD EPYC).", "Our DFT code, r²SCAN single point (8 atoms, 432 k-points): 17 s on 16 vCPUs (AMD EPYC).", "Our DFT code, r²SCAN single point with band energies (8 atoms, 216 k-points, bands at 282 k-points): 35 s on 16 vCPUs (AMD EPYC).", "Our DFT code, r²SCAN single point with band energies, 3 runs (8 atoms): from 13 s (5×5×5 k-mesh, bands at 4 k-points) to 29 s (216 k-points, bands at 15 k-points) on 4 vCPUs (AMD EPYC), summing to 69 s.", "Our DFT code, HSE06 single point with band energies, 2 runs (8 atoms, 75 k-points): 2.3 min (bands at 2 k-points) and 2.4 min (bands at 5 k-points) on 16 vCPUs (AMD EPYC).", "Our DFT code, HSE06 single point (8 atoms, 75 k-points): 1.8 min on 16 vCPUs (AMD EPYC).", "Our DFT code, r²SCAN DFPT permittivity and Born charges with their ground state (8 atoms, 42 k-points): 3.1 min on 16 vCPUs (AMD EPYC).", "Our DFT code, r²SCAN DFPT Γ-point phonons with their ground state (8 atoms, 42 k-points): 14 min on 16 vCPUs (AMD EPYC).", "pydefect, finite-size charge corrections, 10 runs: 2 to 6 s each on 4 vCPUs (Intel Xeon), summing to 32 s.", "Its runs, timed or not, include those on the perfect crystal, and any on an element, but not those behind its hull of competing phases."]}}